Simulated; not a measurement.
{"formula": "Sr2Pd4AuSn3", "space_group": "P-4m2", "property": "electric field gradients and quadrupole couplings", "method": {"name": "r²SCAN", "program": "our DFT code", "known_error": "These runs use's own PAW data, which differ from the ground state's."}, "notes": ["The gradients are for atoms at rest. Vzz is the tensor's principal value of largest size. A coupling is the size of eQVzz/h, for the isotope's tabulated quadrupole moment Q (Stone, IAEA, INDC(NDS)-0833, 2021). A site's number counts its element's sites in the structure's order.", "Spin–orbit coupling is left out, which can move the gradients at and beside Au and Sn. In our tests it moved some heavy elements' by next to nothing, and Bi's in Bi₂Se₃ by over half."], "caution": "Some of these results are doubtful; see the notes after them.", "structure": {"cell": {"a": 4.568, "c": 10.926}, "sites": [["Sr", "2g", 0, 0.5, 0.2565], ["Pd", "1a", 0, 0, 0], ["Pd", "1b", 0.5, 0.5, 0], ["Pd", "2g", 0, 0.5, 0.6367], ["Au", "1c", 0.5, 0.5, 0.5], ["Sn", "1d", 0, 0, 0.5], ["Sn", "2g", 0, 0.5, 0.8765]], "relaxed_in": "r²SCAN", "starting_structure": "a calculated one from the Alexandria database"}, "values": {"sites": {"Sr": {"Vzz_1e21_V_per_m2": 0.99, "asymmetry": 0.66, "isotope": "87Sr", "quadrupole_coupling_size_MHz": 7.31, "highest_NQR_line_MHz": 1.17}, "Pd1": {"Vzz_1e21_V_per_m2": 3.29, "asymmetry": 0.0, "isotope": "105Pd", "quadrupole_coupling_size_MHz": 52.4, "highest_NQR_line_MHz": 15.7}, "Pd2": {"Vzz_1e21_V_per_m2": 3.18, "asymmetry": 0.0, "isotope": "105Pd", "quadrupole_coupling_size_MHz": 50.7, "highest_NQR_line_MHz": 15.2}, "Pd3": {"Vzz_1e21_V_per_m2": -1.59, "asymmetry": 0.19, "isotope": "105Pd", "quadrupole_coupling_size_MHz": 25.3, "highest_NQR_line_MHz": 7.54}, "Au": {"Vzz_1e21_V_per_m2": 8.12, "asymmetry": 0.0, "Vzz_axis": "along c", "isotope": "197Au", "quadrupole_coupling_size_MHz": 107, "highest_NQR_line_MHz": 53.7}, "Sn1": {"Vzz_1e21_V_per_m2": -15.2, "asymmetry": 0.0}, "Sn2": {"Vzz_1e21_V_per_m2": -2.68, "asymmetry": 0.22}}}, "ground_state": {"method": "r²SCAN", "program": "our DFT code", "energy_above_hull_meV_per_atom": 34, "magnetic_order": "none"}, "notes_on_the_results": {"notes": ["By Löwdin's projections in our DFT code, Au's d orbitals hold 9.72 electrons, and dxy + dx²−y² − (dxz + dyz)/2 − dz² is −0.02, with z along the axis of Vzz. These counts move charge from anions to cations, so they compare only between sites with like neighbours, and to about 0.03 electron. A positive imbalance makes Vzz more positive, but uneven p orbitals, which aren't counted, often outweigh it.", "The gradient at Pd1, Pd2 and Pd3 is what is left of large parts that cancel. In our repeats of gradients over 0.3 × 10²¹ V/m² that passed our other checks, our DFT code's and VASP's sizes differed by over a quarter at 3 of 36 sites of Pd.", "The gradient at Au is less sure than the known error says. Those of linear gold(I) were 11 to 38% too small, and those of square-planar gold(III) up to 1.9 mm/s off, most of all where the measured one is near zero.", "At Sr, Pd1, Pd2, Pd3, Sn1 and Sn2, a coarser mesh of k-points may change the gradient by up to a quarter, or by 0.04 × 10²¹ V/m² where it is small."]}, "run_times": {"this_property": ["Our DFT code, r²SCAN single point with electric field gradients (10 atoms, 1,690 k-points): 2.8 min on 4 vCPUs (Intel Xeon).", "Our DFT code, r²SCAN single point with electric field gradients on a coarser k-mesh as a check (10 atoms, 784 k-points): 99 s on 4 vCPUs (Intel Xeon).", "Our DFT code, r²SCAN single point (10 atoms, 384 k-points): 48 s on 4 vCPUs (AMD EPYC).", "Together these used 21 vCPU-minutes."]}}